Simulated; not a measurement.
{"material": "Ti₃Sb on CdTe(001)", "family": "metallic compounds on III–V and II–VI semiconductors", "design": {"semiconductor": "CdTe", "face": "(001)", "contact": "Ti3Sb"}, "name": "Ti₃Sb on CdTe(001)", "semiconductor": "CdTe", "semiconductor_face": "(001)", "contact": "Ti3Sb", "contact_structure": "relaxed from COD 1531827", "contact_space_group": "Pm-3n", "spin": "none, so any magnetic order is left out", "terminating_element": null, "segregated_element": null, "method": "Periodic cells of alternating semiconductor and contact, each with two interfaces and its own orientation of the contact, which takes the strain. The learned potential PET-MAD chose each cell's endings and arrangement. Our DFT code then relaxed all but the semiconductor's middle in r²SCAN (PAW, 480 eV). A barrier joins r²SCAN's Fermi level to the bulk's HSE06 band edges through the electrostatic potential in that middle, with spin–orbit coupling in the valence edge. It and the interface energy are means of the cell's two interfaces. The interface energy is against the bulk semiconductor and the strained contact, whose strain energy is the learned potential's, at the chemical potentials given, and against the pure element for any added atoms. A relaxation has settled once its forces are under 0.12 eV/Å and the next step promises under 0.03 eV, or once they are under 0.35 eV/Å and two steps have gained under 0.03 eV.", "check_against_measurements": {"summary": "This method failed its comparison with measurements on such contacts. Against 47 published barriers of cleanly laid contacts on III–V crystals, nearly all pure metals and two on an antimony-covered face, it was 0.30 eV off (root mean square), and 0.19 eV too low on average. The difference between two contacts on one crystal was 0.22 eV off, which is worse than the 0.17 eV of predicting none, though the difference between two semiconductors under one metal did beat that. These compounds, the ordered alloys and interface energies are unchecked. So these values are this method's, and aren't known to be a real contact's.", "properties": {}}, "notes": ["with one cell, the barrier is that of the arrangement found, and another search could give a different one", "every interface is clean and at 0 K; the search lets the outer 3 to 4 Å of each crystal mix, which for a reactive metal can take up most or all of the contact, as that may be only 11 Å thick", "the search is short and can miss the lowest arrangement, and the barriers have no image lowering or band bending", "the k-mesh is shifted to leave out the zone's centre, so states at a band's very edge aren't sampled; a negative barrier means that the Fermi level lies in the band, and its size is rough", "VASP supplied the band edges' small steps from the k-mesh to the true extrema, and the spin–orbit shift", "the comparison with measurements above has no II–VI crystal; in a separate one, electron barriers on ZnS, ZnTe and CdTe were nearly 0.4 eV too low"], "caution": "Some of these results are doubtful; see the notes after them.", "electron_barrier_eV": 0.3, "hole_barrier_eV": 0.95, "hse06_band_gap_eV": 1.24, "interface_energy_J_per_m2": 0.3, "values_are": "means over the cells", "cells_without_a_result": 0, "barrier_standard_error_eV": 0.14, "barrier_standard_error_is": "from the 0.14 eV by which such a contact's cells usually scatter", "chemical_potentials_against_the_elements_eV": {"Cd": -0.57, "Te": -0.57, "Ti": -0.29, "Sb": -0.87}, "cells": [{"contact_face": "(100)", "contact_strains_percent": [-0.3, -0.3], "area_angstrom2": 107.6, "formula": "Cd35Sb24Te42Ti77", "electron_barrier_eV": 0.3, "hole_barrier_eV": 0.95, "interface_energy_J_per_m2": 0.3, "rough_electron_barriers_at_the_semiconductors_upper_and_lower_faces_from_the_field_in_its_middle_eV": [0.17, 0.42], "k_mesh": [4, 4, 1], "largest_force_eV_per_angstrom": 0.119, "relaxation_settled": true, "thickest_mixed_layer_angstrom": 0.0, "contact_atoms": 101, "contact_atoms_over_3.6_angstrom_from_the_semiconductors": 74, "structure_from_the_learned_potential": {"lattice_angstrom": [[4.639, 9.278, 0.0], [-9.278, 4.639, 0.0], [0.207, 4.157, 42.084]], "species": ["Ti", "Ti", "Ti", "Ti", "Sb", "Ti", "Ti", "Ti", "Ti", "Sb", "Ti", "Ti", "Sb", "Sb", "Ti", "Ti", "Ti", "Ti", "Ti", "Ti", "Te", "Te", "Te", "Te", "Te", "Te", "Cd", "Cd", "Cd", "Cd", "Cd", "Te", "Te", "Te", "Te", "Te", "Cd", "Cd", "Cd", "Cd", "Cd", "Te", "Te", "Te", "Te", "Te", "Cd", "Cd", "Cd", "Cd", "Cd", "Te", "Te", "Te", "Te", "Te", "Cd", "Cd", "Cd", "Cd", "Cd", "Te", "Te", "Te", "Te", "Te", "Cd", "Cd", "Cd", "Cd", "Cd", "Te", "Te", "Te", "Te", "Te", "Cd", "Cd", "Cd", "Cd", "Cd", "Te", "Te", "Te", "Te", "Te", "Cd", "Cd", "Cd", "Cd", "Cd", "Te", "Te", "Te", "Te", "Te", "Te", "Ti", "Ti", "Ti", "Ti", "Ti", "Sb", "Sb", "Ti", "Ti", "Ti", "Ti", "Ti", "Ti", "Sb", "Sb", "Ti", "Ti", "Ti", "Ti", "Ti", "Ti", "Sb", "Sb", "Sb", "Sb", "Ti", "Ti", "Ti", "Ti", "Ti", "Ti", "Ti", "Ti", "Ti", "Ti", "Ti", "Ti", "Sb", "Sb", "Sb", "Sb", "Ti", "Ti", "Ti", "Ti", "Ti", "Ti", "Ti", "Ti", "Ti", "Ti", "Ti", "Ti", "Sb", "Sb", "Sb", "Sb", "Ti", "Ti", "Ti", "Ti", "Ti", "Ti", "Ti", "Ti", "Ti", "Ti", "Ti", "Ti", "Sb", "Sb", "Sb", "Sb", "Ti", "Ti", "Ti", "Ti", "Ti", "Ti", "Ti", "Ti"], "cartesian_positions_angstrom": [[-1.364, 6.23, -15.636], [-5.991, 8.592, -15.633], [-3.706, 13.196, -15.627], [0.94, 10.868, -15.609], [-7.305, 6.328, -14.644], [-3.101, 8.565, -14.551], [-1.93, 10.883, -14.514], [2.705, 8.57, -14.524], [1.529, 6.211, -14.504], [-2.624, 3.938, -14.506], [-0.879, 1.598, -14.491], [0.314, 3.987, -14.502], [-0.181, 8.543, -14.377], [-4.835, 10.884, -14.358], [-4.316, 6.328, -14.342], [-5.556, 3.966, -14.271], [-1.426, 5.969, -12.92], [-8.241, 4.077, -12.937], [-5.911, 8.454, -12.904], [0.979, 10.971, -12.822], [3.234, 9.598, -12.024], [-3.24, 7.788, -11.994], [1.114, 5.084, -11.995], [-1.609, 11.54, -11.938], [-6.125, 5.736, -11.832], [-2.504, 4.011, -11.121], [0.311, 9.573, -10.266], [-5.237, 9.256, -10.134], [-8.614, 4.504, -9.946], [-4.629, 4.77, -9.454], [-0.334, 4.566, -9.384], [0.013, 7.141, -8.351], [-4.666, 11.518, -8.352], [0.103, 2.108, -8.174], [-0.07, 11.575, -8.097], [-4.61, 7.184, -8.094], [2.312, 6.97, -6.61], [-2.322, 2.301, -6.56], [-2.223, 6.983, -6.553], [-2.432, 11.573, -6.542], [-6.899, 6.957, -6.492], [2.32, 9.278, -4.92], [-2.32, 4.639, -4.92], [-2.32, 9.278, -4.92], [-6.959, 4.639, -4.92], [-6.959, 9.278, -4.92], [-4.639, 9.278, -3.28], [0.0, 0.0, -3.28], [0.0, 4.639, -3.28], [0.0, 9.278, -3.28], [-4.639, 4.639, -3.28], [-4.639, 11.598, -1.64], [0.0, 2.32, -1.64], [0.0, 6.959, -1.64], [0.0, 11.598, -1.64], [-4.639, 6.959, -1.64], [-2.32, 6.959, 0.0], [-2.32, 11.598, 0.0], [-6.959, 6.959, 0.0], [2.32, 6.959, 0.0], [-2.32, 2.32, 0.0], [-2.32, 9.278, 1.64], [-6.959, 4.639, 1.64], [-6.959, 9.278, 1.64], [2.32, 9.278, 1.64], [-2.32, 4.639, 1.64], [0.0, 4.639, 3.28], [0.0, 9.278, 3.28], [-4.639, 4.639, 3.28], [-4.639, 9.278, 3.28], [0.0, 0.0, 3.28], [0.0, 6.959, 4.92], [0.0, 11.598, 4.92], [-4.639, 6.959, 4.92], [-4.639, 11.598, 4.92], [0.0, 2.32, 4.92], [-6.957, 7.107, 6.494], [2.301, 7.095, 6.548], [-2.318, 2.321, 6.614], [-2.298, 6.816, 6.547], [-2.317, 11.44, 6.493], [-2.132, 9.166, 8.125], [-6.964, 4.635, 7.976], [2.136, 4.742, 8.128], [-2.157, 4.6, 8.399], [2.15, 9.316, 8.399], [-4.634, 9.278, 9.319], [-4.672, 4.817, 9.549], [-4.611, 13.734, 9.552], [-0.127, 9.772, 10.394], [0.145, 4.131, 10.392], [-3.577, 11.476, 11.16], [-5.695, 7.073, 11.161], [-2.13, 7.939, 12.171], [-4.537, 3.439, 12.163], [2.134, 5.966, 12.174], [-0.087, 1.184, 12.169], [-4.633, 9.274, 12.332], [-1.331, 10.463, 13.02], [1.334, 3.442, 13.025], [-3.757, 5.965, 13.153], [3.757, 7.941, 13.161], [1.177, 9.265, 14.518], [-1.169, 4.621, 14.52], [-5.771, 4.041, 14.672], [-8.143, 5.2, 14.678], [-3.436, 8.638, 14.693], [-5.842, 9.884, 14.696], [-3.504, 2.901, 14.678], [-1.132, 1.71, 14.677], [-3.449, 11.544, 14.744], [-5.826, 6.973, 14.747], [-1.136, 7.522, 14.72], [1.139, 6.365, 14.724], [-1.11, 10.415, 15.82], [1.114, 3.463, 15.821], [-3.484, 5.765, 15.842], [3.489, 8.114, 15.842], [0.001, 1.144, 17.246], [-4.643, 3.458, 17.245], [2.319, 5.773, 17.252], [-2.32, 8.105, 17.254], [-2.899, 12.745, 17.281], [1.733, 10.419, 17.16], [-5.223, 8.094, 17.298], [-0.586, 5.77, 17.171], [-6.384, 5.774, 17.282], [-1.739, 3.465, 17.156], [-4.057, 10.424, 17.292], [0.584, 8.112, 17.166], [3.493, 8.095, 18.524], [-1.171, 10.43, 18.529], [1.172, 3.45, 18.529], [-3.495, 5.785, 18.528], [-3.481, 11.572, 19.868], [1.156, 9.254, 19.799], [-5.802, 6.932, 19.874], [-1.163, 4.612, 19.799], [-8.129, 5.196, 19.856], [-3.486, 2.875, 19.855], [-5.804, 9.832, 19.831], [-1.166, 7.513, 19.84], [-1.162, 1.716, 19.856], [-5.797, 4.033, 19.855], [1.155, 6.356, 19.828], [-3.478, 8.673, 19.839], [3.468, 8.111, 21.137], [-1.145, 10.413, 21.143], [1.135, 3.449, 21.14], [-3.47, 5.758, 21.145], [-0.008, 1.135, 22.471], [-4.645, 3.456, 22.468], [2.318, 5.77, 22.414], [-2.327, 8.092, 22.437], [-2.906, 12.736, 22.461], [1.729, 10.414, 22.42], [-5.227, 8.088, 22.486], [-0.587, 5.768, 22.418], [-6.385, 5.775, 22.475], [-1.749, 3.454, 22.416], [-4.062, 10.414, 22.471], [0.579, 8.093, 22.412], [3.47, 8.078, 23.749], [-1.181, 10.415, 23.758], [1.165, 3.462, 23.755], [-3.506, 5.79, 23.765], [-3.5, 11.551, 25.059], [1.147, 9.243, 25.019], [-5.8, 6.955, 25.089], [-1.179, 4.611, 25.019], [-8.124, 5.19, 25.084], [-3.488, 2.863, 25.085], [-5.83, 9.841, 25.018], [-1.208, 7.522, 25.049], [-1.158, 1.702, 25.107], [-5.791, 4.033, 25.094], [1.104, 6.366, 24.927], [-3.498, 8.678, 25.014]]}, "structure_relaxed_in_r2scan": {"lattice_angstrom": [[4.639, 9.278, 0.0], [-9.278, 4.639, 0.0], [0.211, 4.158, 42.109]], "species": ["Ti", "Ti", "Ti", "Ti", "Sb", "Ti", "Ti", "Ti", "Ti", "Sb", "Ti", "Ti", "Sb", "Sb", "Ti", "Ti", "Ti", "Ti", "Ti", "Ti", "Te", "Te", "Te", "Te", "Te", "Te", "Cd", "Cd", "Cd", "Cd", "Cd", "Te", "Te", "Te", "Te", "Te", "Cd", "Cd", "Cd", "Cd", "Cd", "Te", "Te", "Te", "Te", "Te", "Cd", "Cd", "Cd", "Cd", "Cd", "Te", "Te", "Te", "Te", "Te", "Cd", "Cd", "Cd", "Cd", "Cd", "Te", "Te", "Te", "Te", "Te", "Cd", "Cd", "Cd", "Cd", "Cd", "Te", "Te", "Te", "Te", "Te", "Cd", "Cd", "Cd", "Cd", "Cd", "Te", "Te", "Te", "Te", "Te", "Cd", "Cd", "Cd", "Cd", "Cd", "Te", "Te", "Te", "Te", "Te", "Te", "Ti", "Ti", "Ti", "Ti", "Ti", "Sb", "Sb", "Ti", "Ti", "Ti", "Ti", "Ti", "Ti", "Sb", "Sb", "Ti", "Ti", "Ti", "Ti", "Ti", "Ti", "Sb", "Sb", "Sb", "Sb", "Ti", "Ti", "Ti", "Ti", "Ti", "Ti", "Ti", "Ti", "Ti", "Ti", "Ti", "Ti", "Sb", "Sb", "Sb", "Sb", "Ti", "Ti", "Ti", "Ti", "Ti", "Ti", "Ti", "Ti", "Ti", "Ti", "Ti", "Ti", "Sb", "Sb", "Sb", "Sb", "Ti", "Ti", "Ti", "Ti", "Ti", "Ti", "Ti", "Ti", "Ti", "Ti", "Ti", "Ti", "Sb", "Sb", "Sb", "Sb", "Ti", "Ti", "Ti", "Ti", "Ti", "Ti", "Ti", "Ti"], "cartesian_positions_angstrom": [[-1.39, 6.219, -15.637], [-5.997, 8.599, -15.617], [-3.705, 13.207, -15.628], [0.919, 10.85, -15.588], [-7.337, 6.346, -14.671], [-3.079, 8.562, -14.566], [-1.919, 10.863, -14.546], [2.709, 8.562, -14.552], [1.553, 6.184, -14.531], [-2.657, 3.932, -14.489], [-0.885, 1.593, -14.501], [0.292, 3.996, -14.516], [-0.179, 8.515, -14.381], [-4.826, 10.889, -14.377], [-4.325, 6.349, -14.348], [-5.607, 3.956, -14.299], [-1.437, 5.969, -12.939], [-8.251, 4.106, -12.959], [-5.948, 8.43, -12.894], [0.938, 10.937, -12.817], [3.236, 9.614, -12.029], [-3.224, 7.819, -11.986], [1.089, 5.106, -11.994], [-1.616, 11.538, -11.951], [-6.088, 5.736, -11.872], [-2.474, 4.011, -11.079], [0.296, 9.493, -10.307], [-5.276, 9.276, -10.159], [-8.574, 4.532, -9.961], [-4.597, 4.777, -9.452], [-0.334, 4.565, -9.347], [0.016, 7.142, -8.323], [-4.647, 11.523, -8.355], [0.11, 2.102, -8.14], [-0.068, 11.553, -8.122], [-4.614, 7.194, -8.099], [2.332, 6.972, -6.621], [-2.34, 2.302, -6.574], [-2.232, 6.98, -6.562], [-2.418, 11.574, -6.562], [-6.889, 6.955, -6.493], [2.32, 9.278, -4.92], [-2.32, 4.639, -4.92], [-2.32, 9.278, -4.92], [-6.959, 4.639, -4.92], [-6.959, 9.278, -4.92], [-4.639, 9.278, -3.28], [0.0, 0.0, -3.28], [0.0, 4.639, -3.28], [0.0, 9.278, -3.28], [-4.639, 4.639, -3.28], [-4.639, 11.598, -1.64], [0.0, 2.32, -1.64], [0.0, 6.959, -1.64], [0.0, 11.598, -1.64], [-4.639, 6.959, -1.64], [-2.32, 6.959, 0.0], [-2.32, 11.598, 0.0], [-6.959, 6.959, 0.0], [2.32, 6.959, 0.0], [-2.32, 2.32, 0.0], [-2.32, 9.278, 1.64], [-6.959, 4.639, 1.64], [-6.959, 9.278, 1.64], [2.32, 9.278, 1.64], [-2.32, 4.639, 1.64], [0.0, 4.639, 3.28], [0.0, 9.278, 3.28], [-4.639, 4.639, 3.28], [-4.639, 9.278, 3.28], [0.0, 0.0, 3.28], [0.0, 6.959, 4.92], [0.0, 11.598, 4.92], [-4.639, 6.959, 4.92], [-4.639, 11.598, 4.92], [0.0, 2.32, 4.92], [-6.957, 7.105, 6.515], [2.303, 7.075, 6.553], [-2.319, 2.318, 6.623], [-2.303, 6.836, 6.552], [-2.322, 11.446, 6.514], [-2.117, 9.166, 8.134], [-6.96, 4.636, 7.999], [2.118, 4.746, 8.135], [-2.152, 4.613, 8.377], [2.15, 9.3, 8.376], [-4.638, 9.271, 9.305], [-4.652, 4.843, 9.576], [-4.63, 13.7, 9.575], [-0.091, 9.78, 10.42], [0.089, 4.119, 10.422], [-3.587, 11.436, 11.124], [-5.69, 7.105, 11.126], [-2.131, 7.917, 12.157], [-4.555, 3.434, 12.173], [2.132, 5.977, 12.159], [-0.081, 1.182, 12.175], [-4.637, 9.27, 12.407], [-1.376, 10.42, 13.001], [1.379, 3.47, 13.001], [-3.756, 5.96, 13.149], [3.756, 7.934, 13.148], [1.187, 9.259, 14.519], [-1.19, 4.631, 14.517], [-5.763, 4.043, 14.672], [-8.154, 5.204, 14.674], [-3.392, 8.624, 14.674], [-5.887, 9.904, 14.675], [-3.504, 2.89, 14.697], [-1.136, 1.722, 14.696], [-3.451, 11.542, 14.73], [-5.829, 6.984, 14.735], [-1.131, 7.518, 14.728], [1.128, 6.372, 14.728], [-1.104, 10.41, 15.782], [1.098, 3.477, 15.781], [-3.497, 5.77, 15.831], [3.494, 8.116, 15.83], [0.006, 1.144, 17.242], [-4.647, 3.46, 17.245], [2.316, 5.781, 17.257], [-2.321, 8.103, 17.261], [-2.898, 12.744, 17.294], [1.739, 10.426, 17.168], [-5.231, 8.096, 17.299], [-0.594, 5.763, 17.179], [-6.383, 5.776, 17.292], [-1.741, 3.458, 17.161], [-4.052, 10.426, 17.292], [0.588, 8.124, 17.177], [3.494, 8.091, 18.553], [-1.185, 10.427, 18.544], [1.185, 3.453, 18.543], [-3.499, 5.79, 18.556], [-3.482, 11.575, 19.878], [1.155, 9.261, 19.808], [-5.798, 6.934, 19.883], [-1.161, 4.614, 19.806], [-8.135, 5.206, 19.82], [-3.496, 2.887, 19.83], [-5.809, 9.832, 19.804], [-1.17, 7.519, 19.806], [-1.15, 1.713, 19.815], [-5.793, 4.03, 19.821], [1.161, 6.357, 19.802], [-3.47, 8.675, 19.826], [3.455, 8.117, 21.145], [-1.131, 10.416, 21.147], [1.122, 3.445, 21.14], [-3.456, 5.751, 21.152], [-0.015, 1.136, 22.469], [-4.652, 3.465, 22.467], [2.323, 5.764, 22.415], [-2.32, 8.093, 22.442], [-2.913, 12.734, 22.5], [1.716, 10.411, 22.465], [-5.224, 8.075, 22.517], [-0.588, 5.754, 22.459], [-6.39, 5.788, 22.512], [-1.751, 3.463, 22.454], [-4.057, 10.424, 22.5], [0.596, 8.097, 22.449], [3.467, 8.073, 23.734], [-1.183, 10.424, 23.753], [1.165, 3.458, 23.733], [-3.506, 5.795, 23.769], [-3.506, 11.553, 25.072], [1.143, 9.242, 25.032], [-5.804, 6.962, 25.094], [-1.175, 4.615, 25.031], [-8.123, 5.194, 25.08], [-3.48, 2.868, 25.077], [-5.826, 9.844, 25.051], [-1.223, 7.531, 25.075], [-1.162, 1.702, 25.119], [-5.789, 4.036, 25.101], [1.094, 6.372, 24.907], [-3.495, 8.672, 25.022]]}}], "notes_on_the_results": {"notes": ["in cell 1 the two interfaces together are rich in the semiconductor's anions, as the search could choose among a face's endings and add atoms; a real contact with fewer to draw on could have another barrier", "the chemical potentials given are in the middle of the range that the two crystals allow; the search could add or remove atoms at those, as if from a reservoir, and the interface energy includes what that gained; had the two crystals been their only source, with pure elements left over, the same cells would give about 0.7 J/m², or less if those elements reacted in turn", "the calculated gap is 0.2 to 0.4 eV narrower than the measured one"]}, "run_times": ["structure search with the learned potential PET-MAD (178 atoms): 844 s on 16 vCPUs (AMD EPYC).", "r²SCAN relaxation in our DFT code (178 atoms): 140 s on 60 vCPUs (AMD EPYC).", "r²SCAN single point in our DFT code (178 atoms): 1,266 s on 60 vCPUs (AMD EPYC)."]}